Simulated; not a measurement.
{"formula": "PdSn", "space_group": "Pnma", "property": "phonon spectrum", "method": {"name": "harmonic phonons by finite displacements in r²SCAN", "program": "The DFT code for the forces and phonopy 4.13 for the interpolation, with our own scripts for the force constants and sums", "known_error": "In our tests on crystals that r²SCAN makes metals without moments, the entropy at 298 K was typically 2% from the measured one and at worst 13% too low (13 crystals), the highest optical frequency at Γ, without any longitudinal shift, typically 4% and at worst 14% (14), and the zone's boundary wasn't tested."}, "notes": ["The force constants are from frozen waves at 8 distinct wavevectors, on a superlattice that is at least 7 Å across.", "The electrons are smeared by 0.15 eV, which weakens any anomaly that comes from the Fermi surface.", "On a superlattice under 10 Å across the displacements may be off by 5% or more, since it has few of the long waves on which they rest.", "The sums over the modes are given whether or not the crystal survives to each temperature, and leave out anharmonicity, thermal expansion and the electrons' part.", "The k-points can move a metal's low modes far: in our tests a denser mesh raised one by half in one metal, and made a large imaginary one real in another.", "An instability that the Fermi surface causes between the calculated wavevectors could be missed, as could a weak one to a uniform strain.", "The Debye temperature is that of a Debye spectrum with the same mean frequency, and can lie far from the usual one, which rests on the sound waves.", "The dispersion's lines are in the reciprocal axes of the conventional cell, and run from Γ up to the wave that doubles the primitive cell. A point with * is interpolated, which is least sure for the lowest branches, and can make a real mode imaginary. On a superlattice under 10 Å across, a low mode with * can be off by half or more, as one was in our test of HfVGe.", "Wavevectors q are in the reciprocal axes of the conventional cell.", "The values leave out spin–orbit coupling."], "caution": "The crystal's structure or ground state is in some doubt; see the notes after the results.", "values": {"has_imaginary_modes": false, "highest_frequency_cm-1": 190, "optical_frequencies_at_gamma_cm-1": [62, 84, 94, 98, 104, 106, 108, 112, 128, 129, 137, 137, 137, 145, 158, 165, 170, 175, 179, 183, 186], "frequencies_at_zone_boundary_cm-1": {"q = (0, 0, 1/2)": [45, 45, 60, 60, 84, 84, 99, 99, 108, 108, 112, 112, 132, 132, 139, 139, 156, 156, 168, 168, 176, 176, 188, 188], "q = (1/2, 0, 1/2)": [45, 45, 66, 66, 71, 71, 79, 79, 126, 126, 131, 131, 134, 134, 135, 135, 155, 155, 157, 157, 179, 179, 182, 182], "q = (1/2, 1/2, 0)": [60, 60, 60, 60, 91, 91, 91, 91, 115, 115, 115, 115, 127, 127, 127, 127, 170, 170, 170, 170, 181, 181, 181, 181], "q = (0, 1/2, 1/2)": [61, 61, 64, 64, 82, 82, 102, 102, 116, 116, 117, 117, 119, 119, 140, 140, 167, 167, 170, 170, 182, 182, 186, 186], "q = (1/2, 0, 0)": [64, 64, 68, 68, 77, 77, 81, 81, 102, 102, 109, 109, 136, 136, 144, 144, 151, 151, 160, 160, 178, 178, 183, 183], "q = (0, 1/2, 0)": [66, 66, 80, 80, 84, 84, 92, 92, 93, 93, 117, 117, 140, 140, 144, 144, 164, 164, 169, 169, 174, 174, 190, 190], "q = (1/2, 1/2, 1/2)": [70, 70, 70, 70, 85, 85, 85, 85, 99, 99, 99, 99, 137, 137, 137, 137, 172, 172, 172, 172, 179, 179, 179, 179]}, "dispersion_cm-1": {"(ζ, 0, 0)": {"ζ = 0": [0, 0, 0, 62, 84, 94, 98, 104, 106, 108, 112, 128, 129, 137, 137, 137, 145, 158, 165, 170, 175, 179, 183, 186], "ζ = 1/8*": [17, 18, 27, 63, 83, 89, 99, 100, 103, 108, 114, 126, 132, 137, 140, 140, 142, 155, 164, 169, 175, 179, 183, 186], "ζ = 1/4*": [34, 36, 52, 67, 82, 83, 90, 92, 99, 106, 115, 125, 134, 138, 138, 143, 147, 151, 161, 167, 174, 181, 183, 184], "ζ = 3/8*": [50, 53, 73, 73, 77, 79, 81, 86, 90, 108, 111, 120, 130, 139, 145, 145, 145, 154, 157, 164, 175, 181, 182, 183], "ζ = 1/2": [64, 64, 68, 68, 77, 77, 81, 81, 102, 102, 109, 109, 136, 136, 144, 144, 151, 151, 160, 160, 178, 178, 183, 183]}, "(0, ζ, 0)": {"ζ = 0": [0, 0, 0, 62, 84, 94, 98, 104, 106, 108, 112, 128, 129, 137, 137, 137, 145, 158, 165, 170, 175, 179, 183, 186], "ζ = 1/8*": [22, 29, 42, 69, 87, 90, 92, 101, 106, 106, 114, 121, 128, 129, 139, 146, 155, 157, 165, 169, 174, 178, 184, 187], "ζ = 1/4*": [41, 55, 76, 82, 83, 83, 92, 94, 103, 104, 106, 112, 126, 132, 144, 151, 162, 165, 166, 166, 174, 175, 186, 188], "ζ = 3/8*": [56, 76, 78, 79, 82, 85, 88, 90, 97, 102, 109, 121, 123, 139, 149, 149, 162, 163, 170, 171, 172, 173, 189, 190], "ζ = 1/2": [66, 66, 80, 80, 84, 84, 92, 92, 93, 93, 117, 117, 140, 140, 144, 144, 164, 164, 169, 169, 174, 174, 190, 190]}, "(0, 0, ζ)": {"ζ = 0": [0, 0, 0, 62, 84, 94, 98, 104, 106, 108, 112, 128, 129, 137, 137, 137, 145, 158, 165, 170, 175, 179, 183, 186], "ζ = 1/8*": [13, 17, 23, 61, 85, 93, 97, 104, 107, 108, 111, 129, 129, 131, 136, 141, 147, 157, 165, 170, 175, 180, 184, 186], "ζ = 1/4*": [25, 33, 44, 58, 85, 91, 96, 105, 106, 108, 110, 123, 130, 132, 135, 143, 151, 155, 166, 169, 174, 181, 185, 186], "ζ = 3/8*": [36, 48, 52, 61, 80, 89, 98, 103, 106, 107, 109, 118, 131, 134, 135, 142, 155, 156, 167, 169, 174, 179, 187, 187], "ζ = 1/2": [45, 45, 60, 60, 84, 84, 99, 99, 108, 108, 112, 112, 132, 132, 139, 139, 156, 156, 168, 168, 176, 176, 188, 188]}}, "density_of_states": {"bin_width_cm-1": 10, "percent_of_modes": [0, 0, 0, 1, 2, 4, 7, 6, 8, 7, 7, 6, 7, 8, 5, 4, 9, 10, 10, 0]}, "mean_frequency_cm-1": 123, "mean_frequency_by_element_cm-1": {"Pd": 121, "Sn": 125}, "debye_temperature_of_the_mean_frequency_K": 236, "widest_gap_cm-1": 0, "zero_point_energy_meV_per_atom": 22.9, "vibrational_free_energy_meV_per_atom": {"50 K": 22, "100 K": 17, "200 K": -8, "298 K": -44, "600 K": -200, "1000 K": -466}, "vibrational_entropy_J_per_K_mol_atoms": {"50 K": 5.3, "100 K": 15.8, "200 K": 30.7, "298 K": 40.1, "600 K": 57.3, "1000 K": 70.0}, "isochoric_heat_capacity_J_per_K_mol_atoms": {"50 K": 10.5, "100 K": 19.1, "200 K": 23.2, "298 K": 24.1, "600 K": 24.7, "1000 K": 24.9}, "isochoric_specific_heat_at_298_K_J_per_g_K": 0.214, "mean_on_site_force_constant_N_per_m": {"Pd": 103, "Sn": 123}, "rms_displacement_along_one_axis_at_298_K_Å": {"Pd": 0.089, "Sn": 0.085}, "rms_displacement_along_one_axis_at_0_K_Å": {"Pd": 0.039, "Sn": 0.037}, "rms_displacement_by_axis_at_298_K_Å": {"Pd": {"a": 0.086, "b": 0.09, "c": 0.09}, "Sn": {"a": 0.084, "b": 0.082, "c": 0.088}}}, "structure": {"cell": {"a": 6.095, "b": 3.945, "c": 6.478}, "sites": [["Pd", "4c", 0.009, 0.25, 0.1924], ["Sn", "4c", 0.1927, 0.25, 0.5916]], "relaxed_in": "r²SCAN", "starting_structure": "a measured one from the Crystallography Open Database"}, "ground_state": {"method": "r²SCAN", "program": "dft", "energy_above_hull_meV_per_atom": 0, "magnetic_order": "none"}, "notes_on_the_results": {"notes": ["The zone's boundary is listed only where a wave doubles the cell. The softest mode there has 52% of its kinetic energy on Sn and 48% on Pd, and moves the atoms mostly along b.", "The spectrum has no gap wider than 6 cm⁻¹.", "The remaining notes are on the crystal's structure and ground state.", "Learned potentials relaxed some other structures of this formula and put them higher, and DFT didn't calculate them, so one may still be lower."]}, "run_times": {"this_property": ["r²SCAN single point (8 atoms, 576 k-points): 28 s on 4 vCPUs (AMD EPYC).", "r²SCAN single point, 32 runs: from 17 s (8 atoms, 576 k-points) to 70 s (16 atoms, 288 k-points) on 16 vCPUs (AMD EPYC), summing to 25 min.", "phonopy, phonon spectrum and thermal properties from given force constants (8 atoms): 2 s on 4 vCPUs (AMD EPYC).", "phonopy, phonon density of states from given force constants (8 atoms): 2 s on 4 vCPUs (AMD EPYC).", "phonopy, phonon dispersion from given force constants (8 atoms): 2 s on 4 vCPUs (AMD EPYC).", "Together these used 6.8 vCPU-hours."]}}